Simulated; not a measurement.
{"formula": "Sr3CoRhO6", "space_group": "C2/c", "property": "phonon spectrum", "method": {"name": "harmonic phonons by finite displacements in r²SCAN+U", "program": "The DFT code for the forces and phonopy 4.13 for the interpolation, with our own scripts for the force constants and sums", "known_error": "In our tests of r²SCAN on magnetic insulators, mostly with a U, the highest optical frequency at Γ, without any longitudinal shift, was typically 1% from the measured one and at worst 35% (17 crystals), and the entropy, which lacks the spins' part, up to 22% too low (4)."}, "notes": ["The force constants are from frozen waves at 6 distinct wavevectors, on a superlattice that is at least 13 Å across.", "The LO–TO splitting is from Born charges and ε∞ found by perturbation theory with PBEsol+U, on the crystal as relaxed in PBEsol+U, with a U of 3.32 eV on Co and 3.5 eV on Rh, so the longitudinal modes and the highest frequency are less sure than the rest.", "The optical frequencies at Γ are without the shift of the longitudinal modes.", "The sums over the modes are given whether or not the crystal survives to each temperature, and leave out anharmonicity, thermal expansion and the spins' part.", "An instability between the calculated wavevectors could be missed, as could a weak one to a uniform strain.", "The Debye temperature is that of a Debye spectrum with the same mean frequency, and can lie far from the usual one, which rests on the sound waves.", "The dispersion's lines are in the reciprocal axes of the conventional cell, and run from Γ up to the wave that doubles the primitive cell. A point with * is interpolated, which is least sure for the lowest branches, and can make a real mode imaginary. At ζ = 0 the longitudinal modes have their shift for that direction.", "Wavevectors q are in the reciprocal axes of the conventional cell.", "The remaining notes are on the crystal's structure and ground state.", "r²SCAN+U can choose the wrong magnetic order, or give one to a crystal that really has none.", "With a U, an order of the d orbitals can distort a crystal far more than it really does."], "caution": "Some of these results are doubtful; see the notes after them.", "structure": {"cell": {"a": 9.311, "b": 9.628, "c": 6.588, "beta": 93.9}, "sites": [["Sr", "4e", 0, 0.1147, 0.25], ["Sr", "8f", 0.1829, 0.4318, 0.3819], ["Co", "4e", 0, 0.7439, 0.25], ["Rh", "4c", 0.25, 0.25, 0], ["O", "8f", 0.0572, 0.3463, 0.0296], ["O", "8f", 0.1275, 0.0885, 0.908], ["O", "8f", 0.2295, 0.3169, 0.714]], "relaxed_in": "r²SCAN+U (U = 2.3 eV on Co)", "starting_structure": "a guess, made by putting other elements into another crystal's structure, and relaxing or resizing it with learned potentials"}, "values": {"has_imaginary_modes": false, "highest_frequency_cm-1": 632, "optical_frequencies_at_gamma_cm-1": [69, 106, 116, 118, 118, 121, 123, 125, 133, 133, 139, 148, 154, 156, 156, 161, 161, 167, 183, 184, 185, 185, 190, 198, 201, 203, 211, 213, 214, 228, 243, 255, 261, 277, 298, 302, 311, 325, 334, 345, 355, 357, 357, 359, 359, 388, 392, 394, 399, 439, 484, 504, 509, 520, 533, 542, 548, 565, 569, 571, 572, 593, 625], "highest_longitudinal_frequency_at_gamma_cm-1": 630, "frequencies_at_zone_boundary_cm-1": {"q = (1, 0, 0)": [38, 80, 90, 95, 97, 102, 107, 111, 113, 122, 129, 132, 133, 139, 150, 150, 152, 154, 159, 163, 164, 183, 184, 184, 186, 188, 191, 194, 197, 202, 208, 216, 221, 248, 261, 271, 289, 295, 309, 311, 324, 332, 352, 352, 355, 364, 373, 385, 387, 388, 390, 403, 445, 467, 512, 518, 531, 536, 539, 563, 568, 574, 588, 601, 613, 619], "q = (1/2, 1/2, 0)": [67, 72, 80, 84, 98, 102, 112, 115, 118, 126, 128, 130, 136, 138, 142, 146, 150, 151, 154, 159, 163, 171, 178, 189, 189, 193, 198, 203, 210, 211, 214, 216, 226, 227, 259, 264, 293, 297, 312, 314, 329, 331, 345, 347, 352, 365, 374, 379, 385, 389, 397, 400, 458, 462, 513, 518, 526, 533, 551, 560, 565, 572, 585, 594, 610, 617], "q = (0, 0, 1/2)": [74, 74, 83, 83, 101, 101, 115, 115, 122, 122, 129, 129, 139, 139, 141, 141, 152, 152, 155, 155, 168, 168, 180, 180, 195, 195, 199, 199, 209, 209, 213, 213, 224, 224, 264, 264, 293, 293, 313, 313, 320, 320, 345, 345, 362, 362, 380, 380, 391, 391, 403, 403, 455, 455, 515, 515, 524, 524, 556, 556, 558, 558, 602, 602, 619, 619], "q = (1/2, 1/2, 1/2)": [75, 84, 89, 91, 97, 106, 106, 116, 117, 120, 122, 134, 137, 138, 146, 147, 151, 161, 162, 165, 168, 172, 180, 182, 190, 190, 195, 197, 201, 203, 207, 213, 215, 245, 250, 271, 287, 294, 307, 312, 323, 333, 336, 350, 357, 363, 377, 384, 387, 393, 401, 413, 440, 463, 509, 516, 523, 535, 540, 561, 568, 575, 589, 608, 614, 623], "q = (1, 0, 1/2)": [85, 85, 108, 108, 111, 111, 114, 114, 122, 122, 130, 130, 135, 135, 136, 136, 153, 153, 161, 161, 167, 167, 185, 185, 186, 186, 194, 194, 200, 200, 205, 205, 220, 220, 254, 254, 305, 305, 318, 318, 325, 325, 342, 342, 357, 357, 380, 380, 388, 388, 397, 397, 455, 455, 519, 519, 530, 530, 565, 565, 589, 589, 596, 596, 601, 601]}, "dispersion_cm-1": {"(ζ, 0, 0)": {"ζ = 0": [0, 0, 0, 69, 106, 116, 118, 118, 122, 123, 126, 133, 133, 142, 148, 154, 155, 156, 161, 163, 167, 183, 184, 185, 189, 190, 201, 203, 206, 211, 213, 214, 228, 246, 255, 261, 277, 302, 303, 311, 325, 345, 349, 355, 357, 357, 359, 363, 388, 392, 394, 423, 439, 484, 509, 509, 533, 542, 548, 558, 569, 571, 572, 585, 593, 625], "ζ = 1/2*": [47, 56, 86, 90, 97, 110, 110, 118, 119, 121, 122, 123, 135, 141, 145, 150, 151, 152, 158, 162, 163, 172, 182, 186, 190, 194, 195, 199, 202, 209, 213, 220, 225, 227, 263, 263, 287, 305, 312, 321, 321, 325, 341, 353, 355, 368, 370, 378, 388, 391, 393, 402, 455, 466, 513, 518, 526, 537, 549, 560, 566, 573, 576, 602, 602, 619], "ζ = 1": [38, 80, 90, 95, 97, 102, 107, 111, 113, 122, 129, 132, 133, 139, 150, 150, 152, 154, 159, 163, 164, 183, 184, 184, 186, 188, 191, 194, 197, 202, 208, 216, 221, 248, 261, 271, 289, 295, 309, 311, 324, 332, 352, 352, 355, 364, 373, 385, 387, 388, 390, 403, 445, 467, 512, 518, 531, 536, 539, 563, 568, 574, 588, 601, 613, 619]}, "(0, ζ, 0)": {"ζ = 0": [0, 0, 0, 69, 106, 116, 118, 118, 121, 123, 125, 133, 133, 139, 148, 154, 155, 156, 161, 161, 167, 184, 185, 185, 190, 194, 198, 203, 211, 213, 214, 228, 242, 243, 255, 261, 277, 298, 303, 311, 325, 334, 355, 357, 357, 358, 359, 361, 388, 391, 399, 411, 439, 484, 503, 515, 520, 533, 548, 563, 565, 571, 572, 593, 619, 625], "ζ = 1/2*": [28, 56, 75, 97, 100, 109, 111, 112, 116, 122, 125, 132, 136, 140, 144, 145, 157, 158, 162, 164, 166, 173, 177, 184, 187, 190, 191, 204, 206, 210, 217, 223, 232, 248, 259, 261, 290, 299, 304, 316, 318, 334, 347, 349, 357, 368, 368, 377, 379, 391, 401, 403, 442, 475, 509, 518, 522, 538, 543, 558, 569, 573, 580, 597, 613, 625], "ζ = 1": [38, 80, 90, 95, 97, 102, 107, 111, 113, 122, 129, 132, 133, 139, 150, 150, 152, 154, 159, 163, 164, 183, 184, 184, 186, 188, 191, 194, 197, 202, 208, 216, 221, 248, 261, 271, 289, 295, 309, 311, 324, 332, 352, 352, 355, 364, 373, 385, 387, 388, 390, 403, 445, 467, 512, 518, 531, 536, 539, 563, 568, 574, 588, 601, 613, 619]}, "(0, 0, ζ)": {"ζ = 0": [0, 0, 0, 69, 107, 116, 118, 118, 121, 123, 125, 133, 133, 141, 148, 154, 155, 156, 161, 162, 167, 183, 184, 185, 190, 190, 201, 203, 211, 213, 214, 222, 228, 244, 255, 261, 277, 302, 305, 311, 325, 335, 345, 355, 357, 357, 359, 372, 388, 394, 398, 421, 439, 484, 504, 509, 533, 533, 542, 548, 569, 571, 572, 593, 624, 625], "ζ = 1/4*": [39, 43, 72, 79, 102, 112, 113, 116, 122, 124, 125, 128, 134, 141, 142, 151, 153, 156, 160, 164, 165, 176, 184, 186, 192, 193, 197, 204, 205, 208, 218, 220, 222, 235, 260, 263, 282, 301, 307, 310, 323, 329, 344, 352, 358, 360, 366, 378, 390, 396, 397, 412, 443, 474, 507, 512, 529, 529, 546, 552, 560, 567, 587, 602, 616, 627], "ζ = 1/2": [74, 74, 83, 83, 101, 101, 115, 115, 122, 122, 129, 129, 139, 139, 141, 141, 152, 152, 155, 155, 168, 168, 180, 180, 195, 195, 199, 199, 209, 209, 213, 213, 224, 224, 264, 264, 293, 293, 313, 313, 320, 320, 345, 345, 362, 362, 380, 380, 391, 391, 403, 403, 455, 455, 515, 515, 524, 524, 556, 556, 558, 558, 602, 602, 619, 619]}}, "density_of_states": {"bin_width_cm-1": 40, "percent_of_modes": [0, 3, 10, 15, 13, 9, 4, 6, 7, 9, 2, 3, 3, 5, 6, 4]}, "mean_frequency_cm-1": 288, "mean_frequency_by_element_cm-1": {"Sr": 148, "Co": 161, "Rh": 259, "O": 384}, "debye_temperature_of_the_mean_frequency_K": 552, "widest_gap_cm-1": 19, "branch_groups": [{"branches": 52, "range_cm-1": [0, 426], "kinetic_energy_percent": {"O": 45, "Sr": 34, "Co": 11}}, {"branches": 2, "range_cm-1": [439, 484], "kinetic_energy_percent": {"O": 95}}, {"branches": 12, "range_cm-1": [503, 632], "kinetic_energy_percent": {"O": 91}}], "zero_point_energy_meV_per_atom": 53.5, "vibrational_free_energy_meV_per_atom": {"50 K": 53, "100 K": 51, "200 K": 40, "298 K": 20, "600 K": -81, "1000 K": -271}, "vibrational_entropy_J_per_K_mol_atoms": {"50 K": 1.5, "100 K": 6.2, "200 K": 15.8, "298 K": 23.4, "600 K": 39.2, "1000 K": 51.5}, "isochoric_heat_capacity_J_per_K_mol_atoms": {"50 K": 3.8, "100 K": 10.1, "200 K": 17.5, "298 K": 20.7, "600 K": 23.7, "1000 K": 24.5}, "isochoric_specific_heat_at_298_K_J_per_g_K": 0.438, "mean_on_site_force_constant_N_per_m": {"Sr": 125, "Co": 111, "Rh": 559, "O": 158}, "rms_displacement_along_one_axis_at_298_K_Å": {"Sr": 0.076, "Co": 0.095, "Rh": 0.059, "O": 0.088}, "rms_displacement_along_one_axis_at_0_K_Å": {"Sr": 0.038, "Co": 0.047, "Rh": 0.03, "O": 0.058}, "rms_displacement_by_axis_at_298_K_Å": {"Sr": {"a": 0.078, "b": 0.075, "c": 0.075}, "Co": {"a": 0.105, "b": 0.088, "c": 0.094}, "Rh": {"a": 0.059, "b": 0.06, "c": 0.059}, "O": {"a": 0.091, "b": 0.088, "c": 0.084}}}, "ground_state": {"method": "r²SCAN+U", "program": "dft", "energy_above_hull_meV_per_atom": 0, "magnetic_order": "ferromagnetic", "kind_of_order_is_decided_in_this_method": false}, "notes_on_the_results": {"notes": ["Those differ slightly, which adds to the error of any difference between the runs, and can by itself fail a check.", "The zone's boundary is listed only where a wave doubles the cell. The softest mode there has 39% of its kinetic energy on O, 33% on Sr and 28% on Co. O moves furthest.", "The forces are those of its calculated ferromagnetic order at 0 K.", "Its d or f orbitals are ordered, and how its modes split depends on which of their states the search found.", "The remaining notes are on the crystal's structure and ground state.", "The crystal's relaxation began in space group R-3c with 22 atoms in the primitive cell, and didn't keep that symmetry.", "The magnetic order is undecided, since the lowest states are too close to rank with confidence.", "The crystal has moments on Rh, which has no U, and in our tests on such compounds the gap in r²SCAN+U was typically a third of HSE06's.", "The ground state leaves out spin–orbit coupling, which is strong on Rh, and can change or remove the moments, and with them the order and any gap."]}, "run_times": {"this_property": ["r²SCAN+U single point, 161 runs (spin-polarised): from 61 s (22 atoms, 240 k-points) to 8.6 min (44 atoms, 120 k-points) on 16 vCPUs, summing to 13 h.", "PBEsol+U single point, 6 runs (22 atoms, spin-polarised): from 11 s (16 k-points, light settings) to 26 s (32 k-points) on 4 vCPUs (AMD EPYC), summing to 1.7 min.", "PBEsol+U single point (22 atoms, 128 k-points, spin-polarised): 24 s on 16 vCPUs (AMD EPYC).", "PBEsol+U search for the lowest filling of the orbitals, 2 runs (22 atoms, 12 k-points, spin-polarised, light settings): 13 s to 2.5 min each on 4 vCPUs (AMD EPYC).", "PBEsol+U relaxation, 2 runs (22 atoms, spin-polarised): 24 s (128 k-points, 2 steps) and 30 s (75 k-points, 8 steps) on 16 vCPUs (AMD EPYC).", "PBEsol+U single point (22 atoms, 16 k-points, spin-polarised, light settings): 23 s on 4 vCPUs (AMD EPYC).", "PBEsol+U single point with band energies, 3 runs (22 atoms, 128 k-points, spin-polarised): from 20 s (bands at 25 k-points) to 32 s (bands at 144 k-points) on 16 vCPUs (AMD EPYC), summing to 79 s.", "PBEsol+U DFPT permittivity and Born charges with their ground state (22 atoms, 128 k-points, 128-point k-mesh for the field's response in a reduced basis, spin-polarised): 7.6 min on 16 vCPUs (AMD EPYC).", "phonopy, phonon spectrum and thermal properties from given force constants (22 atoms): 6 s on 4 vCPUs (AMD EPYC).", "phonopy, phonon density of states from given force constants (22 atoms): 4 s on 4 vCPUs (AMD EPYC).", "phonopy, phonon dispersion from given force constants (22 atoms): 2 s on 4 vCPUs (AMD EPYC).", "Together these used 208 vCPU-hours."]}}